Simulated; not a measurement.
{"formula": "Ga4SnO7", "space_group": "Pmn2_1", "property": "point defect", "of": {"defect": "Sb on Sn's site"}, "method": {"name": "r²SCAN supercell at one k-point, searched from several starting structures in PBEsol, relaxed in VASP, given its energies by single points in our DFT code, corrected for its size, and set against HSE06's band edges", "program": "VASP 6.6.1 for the supercells' structures, with our DFT code for their energies, our DFT code for the band edges and the permittivity, and pydefect 0.10.1 for the correction", "known_error": "Twenty donors' levels were 0.15 eV from measured ones on average, but the seven deeper than 0.1 eV were 0.4 off and the worst 1.4; formation energies were 0.5 eV off for Schottky and Frenkel pairs, nearly all in halides, and a like calculation of neutral oxygen vacancies was 0.8 eV off. All those tests but the oxygen vacancies' had VASP's energies for the supercells, and not our DFT code's. The cells weren't relaxed again in our DFT code, which would usually change the energies only slightly. A capture's relaxation and emission peak are more sensitive to that."}, "notes": ["Charges from +1 to −1 were calculated, in a supercell of 96 atoms whose images lie 10.7 Å apart. There, at one mean-value k-point, away from Γ, VASP relaxed ten defect structures with PBEsol, and then, with r²SCAN, the best at each charge that the defect held. A relaxation stops, often at its first step in the second functional, once it is predicted to gain under 4 meV more in the first or 8 meV in the second, and that gain is counted. One that runs out of steps may have up to 50 meV left. The size correction (after Kumagai and Oba) uses a static permittivity of 6.7 to 10.3 by axis.", "The remaining notes are on the crystal's structure and ground state.", "The gap in r²SCAN is typically 20 to 30% too narrow, by our tests."], "caution": "Some of these results are doubtful; see the notes after them.", "values": {"host_band_gap_eV": 3.9, "stable_charges": [1, 0, -1], "further_charges_may_be_stable": true, "transition_levels": [{"charges": "+1/0", "above_valence_band_eV": 2.66, "below_conduction_band_eV": 1.24, "kind": "electron localised at the defect"}, {"charges": "0/-1", "above_valence_band_eV": null, "below_conduction_band_eV": null}], "formation_energy_with_fermi_level_at_valence_band_top_eV": {"+1": -0.9, "0": 1.76, "-1": 5.42}, "formation_energy_with_fermi_level_in_mid_gap_eV": 1.05, "growth_for_these_energies": {"favours_the_defect": "most", "chemical_potentials_from_elements_at_0_K_eV": {"Sb": -0.04, "Sn": 0.0}, "in_equilibrium_with": ["the phases into which the crystal would decompose, in its place", "elemental Sn", "solid SnSb (structure by analogy)"]}, "unpaired_electrons": {"+1": 0, "0": 1, "-1": 0}, "capture_of_a_carrier": {"charge_before": 0, "captures": "hole", "zero_phonon_line_eV": 2.66, "relaxation_energy_eV": 1.5, "mean_phonon_energy_meV": 43, "huang_rhys_factor": 34.6, "classical_barrier_to_nonradiative_capture_eV": 0.22, "emission_peak_if_radiative_eV": 1.16, "emission_width_at_300_K_eV": 0.73}}, "structure": {"cell": {"a": 12.953, "b": 5.329, "c": 5.065}, "sites": [["Ga", "4b", 0.1195, 0.1704, 0], ["Ga", "4b", 0.2441, 0.681, 0.0185], ["Sn", "2a", 0, 0.6689, 0.3467], ["O", "2a", 0, 0.329, 0.1061], ["O", "4b", 0.1188, 0.8344, 0.0965], ["O", "4b", 0.1425, 0.1784, 0.651], ["O", "4b", 0.2253, 0.3591, 0.1608]], "relaxed_in": "r²SCAN", "starting_structure": "a calculated one from the Alexandria database"}, "ground_state": {"method": "r²SCAN", "program": "our DFT code", "energy_above_hull_meV_per_atom": 95, "magnetic_order": "none"}, "notes_on_the_results": {"notes": ["Aligned by the mean electrostatic potential, HSE06's valence-band top lies 0.45 eV below r²SCAN's, and its conduction-band bottom 0.35 eV above r²SCAN's, whose gap is 3.09 eV with the supercell's settings. These values leave out spin–orbit coupling, which hardly changes the ground state's gap. Unless it is said below, a deep level stays put while those edges move, so its depth changes by that edge's shift.", "The formation energies and levels are from single points in our DFT code with r²SCAN, at the same k-point, on the structures that VASP relaxed: the perfect cell's and the defect's at charges of +1, 0 and −1, and also as the trapped electron distorts it. The elements' energies are our DFT code's too, as the chemical potentials are. The structures, the spins, the orbitals that decide which states count and the relaxation that follows a capture are VASP's. So are r²SCAN's own gap and band edges above, and the energy by which the perfect crystal traps a carrier, which therefore compares only roughly with the energies here.", "At the level (+1/0) the electron is localised on a single Sb (one with 3 O neighbours). Its energy is taken from the orbital that it fills, in the distorted cell with that orbital empty, since r²SCAN would spread it out, and moves with the conduction-band bottom from r²SCAN to HSE06. The level (0/−1) isn't settled, since if the localised electron comes out too deep, it comes out too near the conduction band. The crossing (+1/−1) doesn't depend on that, and lies 3.16 eV above the valence-band top.", "At a charge of +1, it has 3 O at 2.03 Å, where Sn had 3 O at 2.18 Å. At a charge of −1, it has 2 O at 2.11 Å, where Sn had 3 O at 2.18 Å (of which 1 O is now 3.11 Å away), and lies 0.8 Å off the site, and one O atom has moved 1.0 Å away from the defect's site. At a charge of 0 the defect has the localised electron. 58% of its orbital is on one Sb, with 14% on one O nearby. The Sb's 3 bonds to O, of 2.03 Å, lengthen by between 0.05 and 0.52 Å. The Sb moves 0.36 Å relative to those neighbours.", "These energies put the crystal 95 meV per atom above its competing phases of other formulas, so it is taken as level with them, which narrows the chemical potentials' range or fixes them.", "At a charge of 0 the defect can capture a hole from the valence-band top, which frees 2.66 eV. The atoms then move, by 5.3 amu^½ Å in mass-weighted distance, and give 1.50 eV to phonons, so the emission peaks at 1.16 eV. Of that relaxation, 0.29 eV is the correction for the cell's size, mostly for the ions' polarisation beyond it. The motion and its forces are only those within the cell. By the forces that set off that motion, the phonons' mean energy is 43 meV, and so the Huang–Rhys factor is 35. That makes the band 0.60 eV wide at half its height in the cold, and 0.73 eV at 300 K. The two states' parabolas cross 0.22 eV up, which is the classical barrier to capture without light. Any error in HSE06's gap passes into these energies. Stiff modes rule the phonons' mean energy, so the Huang–Rhys factor is a lower bound. The hole is taken from its band's edge, though by this method it first traps itself in this crystal, by 0.60 eV, which would lower the zero-phonon line by as much. In our tests in GaN, this method's emission peaks were 0.15 to 0.9 eV too low.", "These numbers aren't settled, and are only for information. Counted from the valence-band top, the runs put the level (0/−1) at 3.67 eV.", "O₂ is taken as no richer than at 1000 K and 1 bar, and all else is at 0 K. With the Fermi level less than 0.90 eV above the valence-band top its energy is below zero, so it would form until it had pushed the Fermi level back. No growth is in equilibrium with so unstable a crystal. Its own atoms' chemical potentials are on average 0.10 eV higher than those that are used, and one element's may be many times that, which would shift the formation energies, but not the levels.", "No charge more positive than +1 was calculated, so this Sb was never pentavalent, and a level may be missing low in the gap. Only the nearest neighbours are listed, so longer bonds may be left out. HSE06 often makes so wide a gap too narrow, by a few tenths of an eV or, in the widest, by over 2 eV, so levels may lie further from one edge or both than is given, and one just inside the true gap may be missed. The edges' error also passes into the formation energies of charged states, and of those with a shallow or localised carrier."]}, "run_times": {"this_property": ["Our DFT code, r²SCAN single point (24 atoms, 36 k-points): 19 s on 4 vCPUs (AMD EPYC).", "Our DFT code, HSE06 single point with band energies (24 atoms, 18 k-points, bands at 1 k-point): 94 s on 16 vCPUs (AMD EPYC).", "Our DFT code, r²SCAN single point with band energies (24 atoms, 64 k-points, bands at 4 k-points): 26 s on 4 vCPUs (AMD EPYC).", "Our DFT code, r²SCAN DFPT Γ-point phonons, permittivity and Born charges with their ground state (24 atoms, 36 k-points, further k-points of its own for the field's response): 2.2 min on 16 vCPUs (AMD EPYC).", "pydefect, finite-size charge corrections, 16 runs: 2 to 4 s each on 4 vCPUs, summing to 40 s.", "Our DFT code, r²SCAN single point, 5 runs (96 atoms, 1 k-point): from 26 s to 2.9 min (spin-polarised) on 4 vCPUs (Intel Xeon), summing to 7.2 min.", "Our DFT code, r²SCAN single point with band energies (24 atoms, 64 k-points, bands at 14 k-points): 39 s on 4 vCPUs (Intel Xeon).", "Its runs, timed or not, include those on the perfect crystal, and any on an element, but not those behind its hull of competing phases."]}}